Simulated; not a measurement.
{"series": "A free film of monoclinic (P2₁/c) ZrO2 with (110) faces, 8 layers of cations thick, bare", "what_changes": "the strain", "about": "These values are gathered from the members' own records, and the series may have further members that aren't given here. A pair of members is compared in the methods that have both. The methods disagree on it if two put it in opposite orders, each by more than any stated margin, and it's otherwise too close to tell if one is within that margin. Signs are counted likewise. A percentage is null where the mean size is within the margin. Agreement between methods doesn't show that they're right.", "quantities": [{"quantity": "the mean surface energy of its two faces, in J/m²", "methods_and_checks": ["Single points, in VASP unless another code is named, on r²SCAN+rVV10 structures that the learned potential PET-MAD searched, at 0 K with static nuclei. One-shot HSE06 is HSE06's energy and levels on r²SCAN+rVV10's orbitals, without self-consistency. r²SCAN+rVV10's bare surface energies, as means over Wulff shapes, against 17 measured on oxides, nearly all by calorimetry on powders: 28% off on average (our mark is 25%), and 7 are too large in size; the changes between them are 79% off (mark 50%), and 37 of 49 go the right way. This missed our marks. The measurements disagree too: monoclinic ZrO2 has 3.45 J/m² by its heat of solution (Radha et al., 2009), and 1.93 by that of adsorbing water (Drazin and Castro, 2015). r²SCAN+rVV10's shifts of the outer atoms, against 18 from diffraction on TiO2, Al2O3, MgO and ZnO: 64% off on average (our mark is 40%), and 12 are too large in size; 16 of 18 have the right sign. This missed our marks. A search with twice the effort, from another seed, found a lower form, by over 0.02 J/m², in 0 of 40 bare films that keep their phase. The largest gain was 0.00 J/m², or 0% of their mean surface energy. The records give the forms so found, but a film with no such start may have missed as much."], "members": [{"member": "at -3% biaxial strain", "r²SCAN+rVV10": 1.899, "r²SCAN": 1.659, "PBEsol": 1.52, "LDA": 1.715, "one-shot HSE06": 1.515, "HSE06": 1.512}, {"member": "at -1.5% biaxial strain", "r²SCAN+rVV10": 1.794, "r²SCAN": 1.562, "PBEsol": 1.433, "LDA": 1.626, "one-shot HSE06": 1.427, "HSE06": 1.424}, {"member": "at its crystal's own lattice", "r²SCAN+rVV10": 1.712, "r²SCAN": 1.492, "PBEsol": 1.373, "LDA": 1.563, "one-shot HSE06": 1.373, "HSE06": 1.371}, {"member": "at +1.5% biaxial strain", "r²SCAN+rVV10": 1.653, "r²SCAN": 1.443, "PBEsol": 1.33, "LDA": 1.52, "one-shot HSE06": 1.334, "HSE06": 1.332}, {"member": "at +3% biaxial strain", "r²SCAN+rVV10": 1.604, "r²SCAN": 1.4, "PBEsol": 1.288, "LDA": 1.473, "one-shot HSE06": 1.293, "HSE06": 1.292}, {"member": "with its lattice free", "r²SCAN+rVV10": 1.67, "r²SCAN": 1.449, "PBEsol": 1.342, "LDA": 1.541, "one-shot HSE06": 1.333, "HSE06": 1.332}], "agreement": {"margin": 0.02, "all methods": {"on_each_member's_sign": {"agree": 6, "disagree": 0}, "on_each_pair's_order": {"agree": 14, "disagree": 0, "too_close_to_tell": 1}}, "r²SCAN against r²SCAN+rVV10": {"on_each_member's_sign": {"agree": 6, "disagree": 0}, "on_each_pair's_order": {"agree": 14, "disagree": 0, "too_close_to_tell": 1}, "mean_difference": -0.221, "mean_absolute_difference_as_percent_of_the_mean_size": 12.8, "mean_absolute_difference_in_changes_between_members_as_percent_of_their_mean_size": 12.7}, "PBEsol against r²SCAN+rVV10": {"on_each_member's_sign": {"agree": 6, "disagree": 0}, "on_each_pair's_order": {"agree": 14, "disagree": 0, "too_close_to_tell": 1}, "mean_difference": -0.341, "mean_absolute_difference_as_percent_of_the_mean_size": 19.8, "mean_absolute_difference_in_changes_between_members_as_percent_of_their_mean_size": 22.7}, "LDA against r²SCAN+rVV10": {"on_each_member's_sign": {"agree": 6, "disagree": 0}, "on_each_pair's_order": {"agree": 14, "disagree": 0, "too_close_to_tell": 1}, "mean_difference": -0.149, "mean_absolute_difference_as_percent_of_the_mean_size": 8.7, "mean_absolute_difference_in_changes_between_members_as_percent_of_their_mean_size": 20.7}, "one-shot HSE06 against r²SCAN+rVV10": {"on_each_member's_sign": {"agree": 6, "disagree": 0}, "on_each_pair's_order": {"agree": 14, "disagree": 0, "too_close_to_tell": 1}, "mean_difference": -0.343, "mean_absolute_difference_as_percent_of_the_mean_size": 19.9, "mean_absolute_difference_in_changes_between_members_as_percent_of_their_mean_size": 26.3}, "HSE06 against r²SCAN+rVV10": {"on_each_member's_sign": {"agree": 6, "disagree": 0}, "on_each_pair's_order": {"agree": 14, "disagree": 0, "too_close_to_tell": 1}, "mean_difference": -0.345, "mean_absolute_difference_as_percent_of_the_mean_size": 20.0, "mean_absolute_difference_in_changes_between_members_as_percent_of_their_mean_size": 27.1}}}, {"quantity": "the film's energy over the compound's usual crystal, in meV per cation", "methods_and_checks": ["Single points, in VASP unless another code is named, on r²SCAN+rVV10 structures that the learned potential PET-MAD searched, at 0 K with static nuclei. One-shot HSE06 is HSE06's energy and levels on r²SCAN+rVV10's orbitals, without self-consistency. r²SCAN+rVV10's bare surface energies, as means over Wulff shapes, against 17 measured on oxides, nearly all by calorimetry on powders: 28% off on average (our mark is 25%), and 7 are too large in size; the changes between them are 79% off (mark 50%), and 37 of 49 go the right way. This missed our marks. The measurements disagree too: monoclinic ZrO2 has 3.45 J/m² by its heat of solution (Radha et al., 2009), and 1.93 by that of adsorbing water (Drazin and Castro, 2015). r²SCAN+rVV10's shifts of the outer atoms, against 18 from diffraction on TiO2, Al2O3, MgO and ZnO: 64% off on average (our mark is 40%), and 12 are too large in size; 16 of 18 have the right sign. This missed our marks. A search with twice the effort, from another seed, found a lower form, by over 0.02 J/m², in 0 of 40 bare films that keep their phase. The largest gain was 0.00 J/m², or 0% of their mean surface energy. The records give the forms so found, but a film with no such start may have missed as much."], "members": [{"member": "at -3% biaxial strain", "r²SCAN+rVV10": 601.5, "r²SCAN": 549.3, "PBEsol": 486.6, "LDA": 510.2, "one-shot HSE06": 500.1, "HSE06": 499.7}, {"member": "at -1.5% biaxial strain", "r²SCAN+rVV10": 538.7, "r²SCAN": 479.0, "PBEsol": 430.5, "LDA": 470.9, "one-shot HSE06": 435.2, "HSE06": 434.7}, {"member": "at its crystal's own lattice", "r²SCAN+rVV10": 514.6, "r²SCAN": 448.6, "PBEsol": 412.7, "LDA": 470.0, "one-shot HSE06": 412.7, "HSE06": 412.1}, {"member": "at +1.5% biaxial strain", "r²SCAN+rVV10": 527.5, "r²SCAN": 455.3, "PBEsol": 430.6, "LDA": 506.0, "one-shot HSE06": 427.0, "HSE06": 426.2}, {"member": "at +3% biaxial strain", "r²SCAN+rVV10": 573.5, "r²SCAN": 495.3, "PBEsol": 479.5, "LDA": 573.0, "one-shot HSE06": 473.9, "HSE06": 472.9}, {"member": "with its lattice free", "r²SCAN+rVV10": 502.1, "r²SCAN": 435.6, "PBEsol": 403.4, "LDA": 463.4, "one-shot HSE06": 400.9, "HSE06": 400.5}], "agreement": {"margin": 3.0, "all methods": {"on_each_member's_sign": {"agree": 6, "disagree": 0}, "on_each_pair's_order": {"agree": 12, "disagree": 2, "too_close_to_tell": 1}}, "r²SCAN against r²SCAN+rVV10": {"on_each_member's_sign": {"agree": 6, "disagree": 0}, "on_each_pair's_order": {"agree": 15, "disagree": 0}, "mean_difference": -65.8, "mean_absolute_difference_as_percent_of_the_mean_size": 12.1, "mean_absolute_difference_in_changes_between_members_as_percent_of_their_mean_size": 24.5}, "PBEsol against r²SCAN+rVV10": {"on_each_member's_sign": {"agree": 6, "disagree": 0}, "on_each_pair's_order": {"agree": 14, "disagree": 0, "too_close_to_tell": 1}, "mean_difference": -102.0, "mean_absolute_difference_as_percent_of_the_mean_size": 18.9, "mean_absolute_difference_in_changes_between_members_as_percent_of_their_mean_size": 20.7}, "LDA against r²SCAN+rVV10": {"on_each_member's_sign": {"agree": 6, "disagree": 0}, "on_each_pair's_order": {"agree": 12, "disagree": 2, "too_close_to_tell": 1}, "mean_difference": -44.1, "mean_absolute_difference_as_percent_of_the_mean_size": 8.1, "mean_absolute_difference_in_changes_between_members_as_percent_of_their_mean_size": 87.4}, "one-shot HSE06 against r²SCAN+rVV10": {"on_each_member's_sign": {"agree": 6, "disagree": 0}, "on_each_pair's_order": {"agree": 15, "disagree": 0}, "mean_difference": -101.0, "mean_absolute_difference_as_percent_of_the_mean_size": 18.7, "mean_absolute_difference_in_changes_between_members_as_percent_of_their_mean_size": 3.5}, "HSE06 against r²SCAN+rVV10": {"on_each_member's_sign": {"agree": 6, "disagree": 0}, "on_each_pair's_order": {"agree": 15, "disagree": 0}, "mean_difference": -102.0, "mean_absolute_difference_as_percent_of_the_mean_size": 18.8, "mean_absolute_difference_in_changes_between_members_as_percent_of_their_mean_size": 3.0}}}, {"quantity": "the film's gap, in eV", "methods_and_checks": ["Single points, in VASP unless another code is named, on r²SCAN+rVV10 structures that the learned potential PET-MAD searched, at 0 K with static nuclei. One-shot HSE06 is HSE06's energy and levels on r²SCAN+rVV10's orbitals, without self-consistency. The crystals' ionisation energies in HSE06, one-shot or self-consistent, against 9 from photoemission on oxides and GaN: 7% off on average (our mark is 10%), and 3 are too large in size; the changes between them are 71% off (mark 50%), and 24 of 27 go the right way. This missed our marks. A search with twice the effort, from another seed, found a lower form, by over 0.02 J/m², in 0 of 40 bare films that keep their phase. The largest gain was 0.00 J/m², or 0% of their mean surface energy. The records give the forms so found, but a film with no such start may have missed as much. One-shot gaps are wider than self-consistent ones by 10% in TiO2, 32% in CeO2, and within 5% of them in our other compounds that had both."], "members": [{"member": "at -3% biaxial strain", "r²SCAN+rVV10": 4.07, "one-shot HSE06": 5.22, "HSE06": 5.11}, {"member": "at -1.5% biaxial strain", "r²SCAN+rVV10": 4.14, "one-shot HSE06": 5.3, "HSE06": 5.17}, {"member": "at its crystal's own lattice", "r²SCAN+rVV10": 4.19, "one-shot HSE06": 5.33, "HSE06": 5.18}, {"member": "at +1.5% biaxial strain", "r²SCAN+rVV10": 4.21, "one-shot HSE06": 5.34, "HSE06": 5.19}, {"member": "at +3% biaxial strain", "r²SCAN+rVV10": 4.22, "one-shot HSE06": 5.35, "HSE06": 5.2}, {"member": "with its lattice free", "r²SCAN+rVV10": 4.25, "one-shot HSE06": 5.43, "HSE06": 5.3}], "agreement": {"margin": 0.05, "all methods": {"on_each_member's_sign": {"agree": 6, "disagree": 0}, "on_each_pair's_order": {"agree": 7, "disagree": 0, "too_close_to_tell": 8}}, "one-shot HSE06 against r²SCAN+rVV10": {"on_each_member's_sign": {"agree": 6, "disagree": 0}, "on_each_pair's_order": {"agree": 7, "disagree": 0, "too_close_to_tell": 8}, "mean_difference": 1.15, "mean_absolute_difference_as_percent_of_the_mean_size": 27.5, "mean_absolute_difference_in_changes_between_members_as_percent_of_their_mean_size": 30.2}, "HSE06 against r²SCAN+rVV10": {"on_each_member's_sign": {"agree": 6, "disagree": 0}, "on_each_pair's_order": {"agree": 7, "disagree": 0, "too_close_to_tell": 8}, "mean_difference": 1.01, "mean_absolute_difference_as_percent_of_the_mean_size": 24.2, "mean_absolute_difference_in_changes_between_members_as_percent_of_their_mean_size": 49.1}}}, {"quantity": "the crystal's ionisation energy through the film's faces, as their mean, in eV", "methods_and_checks": ["Single points, in VASP unless another code is named, on r²SCAN+rVV10 structures that the learned potential PET-MAD searched, at 0 K with static nuclei. One-shot HSE06 is HSE06's energy and levels on r²SCAN+rVV10's orbitals, without self-consistency. The crystals' ionisation energies in HSE06, one-shot or self-consistent, against 9 from photoemission on oxides and GaN: 7% off on average (our mark is 10%), and 3 are too large in size; the changes between them are 71% off (mark 50%), and 24 of 27 go the right way. This missed our marks. A search with twice the effort, from another seed, found a lower form, by over 0.02 J/m², in 0 of 40 bare films that keep their phase. The largest gain was 0.00 J/m², or 0% of their mean surface energy. The records give the forms so found, but a film with no such start may have missed as much. One-shot gaps are wider than self-consistent ones by 10% in TiO2, 32% in CeO2, and within 5% of them in our other compounds that had both."], "members": [{"member": "at -3% biaxial strain", "r²SCAN+rVV10": 6.31, "one-shot HSE06": 7.05, "HSE06": 6.99}, {"member": "at -1.5% biaxial strain", "r²SCAN+rVV10": 6.19, "one-shot HSE06": 6.93, "HSE06": 6.85}, {"member": "at its crystal's own lattice", "r²SCAN+rVV10": 6.08, "one-shot HSE06": 6.81, "HSE06": 6.74}, {"member": "at +1.5% biaxial strain", "r²SCAN+rVV10": 6.06, "one-shot HSE06": 6.79, "HSE06": 6.7}, {"member": "at +3% biaxial strain", "r²SCAN+rVV10": 6.09, "one-shot HSE06": 6.82, "HSE06": 6.73}, {"member": "with its lattice free", "r²SCAN+rVV10": 6.16, "one-shot HSE06": 6.89, "HSE06": 6.82}], "agreement": {"margin": 0.05, "all methods": {"on_each_member's_sign": {"agree": 6, "disagree": 0}, "on_each_pair's_order": {"agree": 11, "disagree": 0, "too_close_to_tell": 4}}, "one-shot HSE06 against r²SCAN+rVV10": {"on_each_member's_sign": {"agree": 6, "disagree": 0}, "on_each_pair's_order": {"agree": 11, "disagree": 0, "too_close_to_tell": 4}, "mean_difference": 0.733, "mean_absolute_difference_as_percent_of_the_mean_size": 11.9, "mean_absolute_difference_in_changes_between_members_as_percent_of_their_mean_size": 4.8}, "HSE06 against r²SCAN+rVV10": {"on_each_member's_sign": {"agree": 6, "disagree": 0}, "on_each_pair's_order": {"agree": 11, "disagree": 0, "too_close_to_tell": 4}, "mean_difference": 0.657, "mean_absolute_difference_as_percent_of_the_mean_size": 10.7, "mean_absolute_difference_in_changes_between_members_as_percent_of_their_mean_size": 15.8}}}, {"quantity": "the mean surface stress, in N/m", "methods_and_checks": ["Single points, in VASP unless another code is named, on r²SCAN+rVV10 structures that the learned potential PET-MAD searched, at 0 K with static nuclei. One-shot HSE06 is HSE06's energy and levels on r²SCAN+rVV10's orbitals, without self-consistency. It hasn't been checked against measurements. A search with twice the effort, from another seed, found a lower form, by over 0.02 J/m², in 0 of 40 bare films that keep their phase. The largest gain was 0.00 J/m², or 0% of their mean surface energy. The records give the forms so found, but a film with no such start may have missed as much."], "members": [{"member": "at -3% biaxial strain", "r²SCAN+rVV10": -1.82}, {"member": "at -1.5% biaxial strain", "r²SCAN+rVV10": -1.21}, {"member": "at its crystal's own lattice", "r²SCAN+rVV10": -0.54}, {"member": "at +1.5% biaxial strain", "r²SCAN+rVV10": -0.01}, {"member": "at +3% biaxial strain", "r²SCAN+rVV10": -0.05}]}]}